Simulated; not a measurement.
{"formula": "Ba2SmNbO6", "space_group": "Fm-3m", "property": "surface energy and band edges", "of": {"face": "(1 1 0)", "termination": "2 O, with Ba2SmNbO2 at 1.41 Å beneath it as cut"}, "method": {"name": "r²SCAN on a slab, with HSE06 for the band edges that are marked so", "program": "our DFT code", "known_error": "In our tests on ten faces, ionisation energies were on average 0.4 eV off in HSE06 and 0.8 in r²SCAN, and up to 1.1 and 1.7 too low (MgO), and seven faces' affinities 0.3 and 0.4 eV off on average, and up to 0.9 and 1.2; the surface energy is untested."}, "notes": ["The band edges are the crystal's own, and leave out the face's states in the gap.", "The cut breaks 23.1 Ba–O (3.03 Å) and 7.7 Sm–O (2.29 Å) bonds per nm², for the two new faces together.", "The band edges leave out the 4f levels of Sm, which may really lie in the gap and set the ionisation energy or the affinity.", "The slab is bare and stoichiometric. A learned potential (PET-OMat) chose its cut and starting positions, from which r²SCAN relaxed it, with its middle held. A reconstruction may have been missed.", "The remaining notes are on the crystal's structure and ground state.", "A real form can lie above another if it is made at high pressure or temperature. DFT can also misrank two forms, as r²SCAN puts rutile above anatase, and hcp Co above bcc.", "Sm is calculated as trivalent, with its 4f electrons held in the core, so their moment and levels are left out. Its PAW file is pslibrary's, regenerated with an added f projector that was set by agreement with VASP.", "Sm's empty 4f level may really lie below the conduction band, and narrow the gap.", "The gap in r²SCAN is usually too narrow, unless a real 4f level lies inside it."], "caution": "Some of these results are doubtful; see the notes after them.", "structure": {"cell": {"a": 8.566}, "sites": [["Ba", "8c", 0.25, 0.25, 0.25], ["Sm", "4a", 0, 0, 0], ["Nb", "4b", 0.5, 0.5, 0.5], ["O", "24e", 0.2673, 0, 0]], "relaxed_in": "r²SCAN", "starting_structure": "a calculated one from the Materials Project", "slab": {"atoms": 60, "thickness_A": 18.2, "surface_cell": {"a": 6.06, "b": 8.57, "gamma": 90.0}}}, "values": {"surface_energy_J_per_m2": 1.3, "ionisation_energy_eV": 5.85, "electron_affinity_eV": 2.33, "ionisation_energy_hse06_eV": 6.5, "electron_affinity_hse06_eV": 2.03, "gap_at_face_eV": 2.84, "filled_surface_states_above_valence_top_eV": 0.53, "empty_surface_states_below_conduction_bottom_eV": 0.14, "tensile_surface_stress_averaged_over_directions_N_per_m": 0.2, "outer_atoms_move_out_from_slab_middle_A": {"O": -0.19}}, "ground_state": {"method": "r²SCAN", "program": "our DFT code", "energy_above_hull_meV_per_atom": 9, "magnetic_order_without_4f_moments": "none"}, "notes_on_the_results": {"notes": ["The surface stress isn't converged with thickness: a thinner slab gives 0.4 N/m.", "The remaining notes are on the crystal's structure and ground state.", "The crystal lies 9 meV per atom above another structure of this formula, one built by analogy with a form of Ba₂NdNbO₆, in space group C2/m."]}, "run_times": {"this_property": ["The learned potential PET-OMat, first guess at the structure, which DFT may not use (10 atoms): 8 s on 4 vCPUs (AMD EPYC).", "The learned potential PET-OMat, screening and relaxations of candidate slabs, 3 runs (at most 128 atoms): from 69 s (1 face) to 4.1 min (7 faces) on 16 vCPUs, summing to 9.1 min.", "Our DFT code, r²SCAN single point, 7 runs (cell with vacuum): from 15 s (40 atoms, 12 k-points) to 65 s (100 atoms, 8 k-points) on 16 vCPUs (AMD EPYC), summing to 3.1 min.", "Our DFT code, r²SCAN single point, 6 runs: from 11 s (10 atoms, 96 k-points) to 36 s (40 atoms, 4 k-points, cell with vacuum) on 4 vCPUs (AMD EPYC), summing to 2.2 min.", "Our DFT code, r²SCAN relaxation in a fixed cell, 6 runs (cell with vacuum): from 15 s (30 atoms, 9 k-points, 5 steps) to 1.8 min (100 atoms, 6 k-points, 10 steps) on 16 vCPUs (AMD EPYC), summing to 3.9 min.", "Our DFT code, r²SCAN single point with band energies, 3 runs (cell with vacuum): from 26 s (50 atoms, 16 k-points, bands at 10 k-points) to 1.7 min (100 atoms, 8 k-points, bands at 14 k-points) on 16 vCPUs (AMD EPYC), summing to 3.1 min.", "Our DFT code, r²SCAN single point with band energies, 2 runs (10 atoms, bands at 1 k-point): 7 s (3×3×3 k-mesh) and 7 s (4×4×4 k-mesh) on 4 vCPUs (AMD EPYC).", "Our DFT code, HSE06 single point, 4 runs: from 11 s (10 atoms, 3×3×3 k-mesh) to 34 min (60 atoms, 4 k-points, cell with vacuum) on 16 vCPUs (AMD EPYC), summing to 50 min.", "Together these used 19 vCPU-hours.", "These runs were for 3 cuts of its faces together."]}}